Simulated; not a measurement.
{"formula": "Pb3Ga3Ge2SbO14", "space_group": "P321", "property": "orbital make-up of the electronic states", "method": {"name": "r²SCAN, with Löwdin's projections of the states", "program": "our DFT code", "known_error": "In our tests on 61 crystals, our DFT code and VASP agreed within 0.05 eV on a centre and 1 point on a share nine times in ten, but another choice of orbitals often changes a share by 10 to 60% of itself, and typically moves a centre by 0.1 eV, or by 0.3 for an early metal's d and 0.7 for a metal's p."}, "notes": ["Our DFT code projects the states on free atoms' orbitals, made orthogonal by Löwdin's method, and our own script averages over energy, so counts and shares are approximate.", "A shell's centre is the mean energy of the middle 80% of its filled states, over all its element's atoms, and its marks are the means around their 10% and 90% points. Its count includes its share of the bonds, so a formally empty shell has one too.", "What a shell has below the lowest energy that is counted, as in the 2s bands of N, O and F, is left out, so its count can be short.", "The shares of the highest filled and the lowest empty state are means over any states that are degenerate with them. Those within 0.3 eV can differ, since a flatter band nearby can outweigh that state.", "The rest of the states lies in shells that aren't named, such as most elements' outer s, or in no orbital, as between the atoms.", "These states are calculated without spin–orbit coupling, which would split Pb 6p and Sb 5p.", "The remaining notes are on the crystal's structure and ground state.", "The gap in r²SCAN is typically 20 to 30% too narrow, by our tests.", "With spin–orbit coupling a gap in r²SCAN is usually too narrow, so it needn't be nearer the real one than the gap without."], "values": {"filled_shells": {"Pb 6s": {"electrons_per_atom": 1.9, "centre_eV": -5.21, "lower_mark_eV": -7.0, "upper_mark_eV": -0.3}, "Pb 6p": {"electrons_per_atom": 0.8, "centre_eV": -2.91, "lower_mark_eV": -4.7, "upper_mark_eV": -1.5}, "Ga 4s": {"electrons_per_atom": 0.5, "centre_eV": -6.14, "lower_mark_eV": -8.1, "upper_mark_eV": -3.9}, "Ga 4p": {"electrons_per_atom": 0.8, "centre_eV": -3.96, "lower_mark_eV": -6.3, "upper_mark_eV": -2.2}, "Ge 4s": {"electrons_per_atom": 0.6, "centre_eV": -7.17, "lower_mark_eV": -8.4, "upper_mark_eV": -4.7}, "Ge 4p": {"electrons_per_atom": 1.0, "centre_eV": -4.23, "lower_mark_eV": -6.1, "upper_mark_eV": -2.5}, "Sb 5s": {"electrons_per_atom": 0.7, "centre_eV": -8.24, "lower_mark_eV": -9.2, "upper_mark_eV": -6.2}, "Sb 5p": {"electrons_per_atom": 1.0, "centre_eV": -4.78, "lower_mark_eV": -6.0, "upper_mark_eV": -3.0}, "O 2p": {"electrons_per_atom": 5.0, "centre_eV": -2.67, "lower_mark_eV": -5.9, "upper_mark_eV": -1.0}}, "shares_within_0.3_eV_of_the_valence_band_top_percent": {"O 2p": 74, "Pb 6s": 22, "Ge 4p": 1, "Ga 4p": 1, "the rest": 2}, "shares_within_0.3_eV_of_the_conduction_band_bottom_percent": {"Pb 6p": 65, "O 2p": 12, "Ga 4s": 3, "Sb 5p": 2, "Ge 4s": 2, "Ga 4p": 1, "the rest": 14}, "shares_of_the_highest_filled_state_percent": {"O 2p": 75, "Pb 6s": 23, "the rest": 2}, "shares_of_the_lowest_empty_state_percent": {"Pb 6p": 67, "O 2p": 10, "Ga 4s": 3, "Sb 5p": 3, "Ge 4s": 2, "Ga 4p": 1, "the rest": 15}}, "structure": {"cell": {"a": 8.465, "c": 5.126}, "sites": [["Pb", "3e", 0.4207, 0, 0], ["Ga", "3f", 0.7523, 0, 0.5], ["Ge", "2d", "1/3", "2/3", 0.4758], ["Sb", "1a", 0, 0, 0], ["O", "2d", "1/3", "2/3", 0.8114], ["O", "6g", 0.0903, 0.2164, 0.7692], ["O", "6g", 0.1655, 0.7041, 0.3308]], "relaxed_in": "r²SCAN", "starting_structure": "a calculated one from the Materials Cloud three-dimensional crystals database, as copied in the data set Massive Atomic Diversity"}, "ground_state": {"method": "r²SCAN", "program": "our DFT code", "energy_above_hull_meV_per_atom": 0, "magnetic_order": "none"}, "notes_on_the_results": {"notes": ["Energies are from the valence-band top, and states are counted down to −12 eV, or −17 for Pb 6s, Ga 4s, Ge 4s and Sb 5s. A shell may have gaps between its marks, so its centre is a mean and needn't be a level. Weight in a distant band can pull a mark far out, and the centre too."]}, "run_times": {"this_property": ["Our DFT code, r²SCAN single point with density of states (23 atoms, 80 k-points, 704-point k-mesh for the density of states): 48 s on 16 vCPUs (AMD EPYC)."]}}